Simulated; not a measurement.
{"formula": "Ag2HgSnSe4", "space_group": "Pmn2_1", "property": "point defect", "of": {"defect": "Se vacancy", "site": ["Se", "2a", 0, 0.3489, 0.8529]}, "method": {"name": "HSE06 supercell at one k-point, with the atoms relaxed from where r²SCAN+rVV10 left them after a search in PBEsol, and corrected for its size, with r²SCAN+rVV10's changes of energy in a larger supercell of 96 atoms", "program": "VASP 6.6.1, with our DFT code for the band gap and the permittivities, and pydefect 0.10.1 for the correction", "known_error": "Seven anion vacancies' levels were 0.5 eV from measured ones on average; those tests had no larger supercell, no relaxation in the hybrid and no host whose gap r²SCAN closes."}, "notes": ["An element's sites are numbered in the order in which the structure lists them.", "The remaining notes are on the crystal's structure and ground state.", "r²SCAN+rVV10 puts Cu's and Ag's filled d levels too high, so such a compound's gap is typically 0.6 to 1.1 eV too narrow, and can close."], "caution": "Some of these results are doubtful; see the notes after them.", "values": {"host_band_gap_eV": 0.47, "stable_charges": [0], "further_charges_may_be_stable": true, "transition_levels": []}, "structure": {"cell": {"a": 8.386, "b": 7.45, "c": 7.073}, "sites": [["Ag", "4b", 0.2438, 0.1794, 0], ["Hg", "2a", 0, 0.3518, 0.4695], ["Sn", "2a", 0, 0.6678, 0.9791], ["Se", "2a", 0, 0.3489, 0.8529], ["Se", "2a", 0, 0.6828, 0.3408], ["Se", "4b", 0.2554, 0.1562, 0.3665]], "relaxed_in": "r²SCAN+rVV10", "starting_structure": "a measured one from the Crystallography Open Database"}, "ground_state": {"method": "r²SCAN+rVV10", "program": "our DFT code", "energy_above_hull_meV_per_atom": 14, "magnetic_order": "none"}, "notes_on_the_results": {"notes": ["Charges from +2 to 0 were calculated, in a supercell of 48 atoms whose images lie 10.3 Å apart. There, at one mean-value k-point, away from Γ, VASP relaxed 28 defect structures with PBEsol, and then, with r²SCAN+rVV10, the best at each charge that the defect held. A relaxation stops, often at its first step in the second functional, once it is predicted to gain under 4 meV more in the first or 8 meV in the second, and that gain is counted. One that runs out of steps may have up to 50 meV left. The size correction (after Kumagai and Oba) uses a static permittivity taken as 12.4 to 16.6 by axis. In our DFT code's perturbation theory with r²SCAN a polar vibration is too near zero in frequency to fix the permittivity, and that vibration is taken as real and very soft. That functional gives this crystal next to no gap, so the permittivity is a rough one, from a coarse k-mesh that avoids the points of high symmetry. Each of three sites of Se had its own search through the charges. The numbers here are for the site Se1, on which the defect costs least in r²SCAN+rVV10, to within 0.1 eV, in mid-gap.", "VASP then relaxed the perfect cell and one of the defect's structures in HSE06, on the same lattice but without dispersion forces. The perfect cell's atoms moved by up to 0.05 Å, which gained 0.09 eV, and the defect's structures were given the same moves beforehand. The valence-band top is the perfect cell's highest level, moved by r²SCAN's step from its k-point to the true top. The gap of 0.47 eV is HSE06's by our DFT code on r²SCAN's structure, plus the 0.04 eV by which relaxing widened it at the cell's k-point. Spin–orbit coupling is left out, and may narrow that gap by up to a few tenths of an eV.", "With r²SCAN+rVV10, VASP also relaxed the states that are stable or nearly so in a larger supercell, of 96 atoms whose images lie 13.3 Å apart, and corrected them likewise. That changed their energies by −0.03 eV at 0. HSE06 wasn't run in that cell, and its energies at those charges are given the same changes.", "The defect seems to be neutral at every Fermi level, with no level found in the gap. No positive state was found to be stable in the gap. No negative state was found to be stable in the gap.", "Counting from the valence-band top, the study from r²SCAN+rVV10's energies, in HSE06's gap of 0.43 eV on r²SCAN's structure, has no level in the gap.", "At a charge of 0, its nearest Sn (at first 2.52 Å away) moves about 0.55 Å inwards, its 2 nearest Ag (at first 2.63 Å away) move about 0.5 Å outwards, and its nearest Hg (at first 2.69 Å away) moves about 0.55 Å outwards.", "The defect's own relaxation in HSE06 gained 0.02 eV at 0.", "No run was made at a negative charge, since the search stops where PBEsol shows no level of the defect's own for more electrons, so such a state isn't ruled out.", "The levels on the other sites are only for information, and are from r²SCAN+rVV10's energies in the first supercell, counted from HSE06's valence-band top. On Se3 it costs 0.15 eV more in mid-gap, and has (+2/0) at 0.21 eV. On Se2 it costs 0.06 eV less in mid-gap, and has no level in the gap.", "The study in r²SCAN has these doubts, which the hybrid hasn't tested. A separate search, for the crystal's doping limits, found this defect lower in the first supercell, with a formation energy at the valence-band top of 0.99 eV at a charge of +2, though perhaps on another site. So a stable charge or a level may be missing or wrong here.", "In r²SCAN+rVV10 the crystal's bands meet or nearly do, so its step to the valence-band top is rough."]}, "run_times": {"this_property": ["Our DFT code, r²SCAN single point, 2 runs (16 atoms): 23 s (24 k-points) and 72 s (200 k-points) on 4 vCPUs (Intel Xeon).", "Our DFT code, r²SCAN single point with band energies (16 atoms, 120 k-points, bands at 127 k-points): 4 s on one H100 GPU.", "Our DFT code, r²SCAN single point with band energies, 2 runs (16 atoms, 120 k-points): 14 s (bands at 20 k-points) and 31 s (bands at 18 k-points) on 16 vCPUs.", "Our DFT code, r²SCAN single point with band energies (16 atoms, 54 k-points, bands at 4 k-points): 40 s on 4 vCPUs (Intel Xeon).", "Our DFT code, HSE06 single point with band energies, 2 runs (16 atoms, 36 k-points): 3.4 min (bands at 4 k-points) and 12 min (bands at 3 k-points) on 16 vCPUs (AMD EPYC).", "Our DFT code, HSE06 single point (16 atoms, 36 k-points): 9.7 min on 16 vCPUs (Intel Xeon).", "Our DFT code, r²SCAN DFPT permittivity and Born charges with their ground state (16 atoms, 3×3×3 k-mesh): 6.3 min on 16 vCPUs (AMD EPYC).", "Our DFT code, r²SCAN DFPT Γ-point phonons with their ground state (16 atoms, 3×3×3 k-mesh): 76 min on 16 vCPUs (AMD EPYC).", "pydefect, finite-size charge corrections, 28 runs: 2 to 4 s each on 4 vCPUs, summing to 66 s.", "Its runs, timed or not, include those on the perfect crystal, and the semilocal search for the defect's structures."]}}